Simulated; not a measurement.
{"formula": "C16H39NaO6Si3", "space_group": "R3", "property": "spin–orbit splittings at the band edges", "method": {"name": "r²SCAN with spin–orbit coupling", "program": "dft", "known_error": "In our tests on 11 semiconductors with no atom heavier than tellurium, r²SCAN's split-off energies were typically 5% under the measured ones (in Carrier and Wei, arXiv:cond-mat/0403409), while its gaps are usually too narrow, and its spin splittings have had only one test against measurement (Sakano et al., arXiv:1205.3005)."}, "notes": ["The bands, and so the gap, were made self-consistent with spin–orbit coupling, with no atom moved.", "Coordinates of k are in the reciprocal axes of the conventional cell.", "The remaining notes are on the crystal's structure and ground state.", "In a crystal of molecules, the gap in r²SCAN+rVV10 was typically 35 to 45% narrower than by G₀W₀ in our tests."], "values": {"r²SCAN_gap_without_the_coupling_eV": 4.03, "r²SCAN_gap_with_the_coupling_eV": 4.03, "valence_top_at": "zone-boundary point k = (0, 1, 0.5)", "conduction_bottom_at": "Γ", "valence_spin_splitting_meV": 0, "valence_spin_splitting_coefficient_α_eV_Å": "under 0.05", "conduction_spin_splitting_meV": 0, "conduction_spin_splitting_coefficient_α_eV_Å": "under 0.05"}, "structure": {"cell": {"a": 14.822, "c": 8.862}, "sites": [["Na", "3a", 0, 0, -0.003], ["H", "9b", 0.0001, 0.7584, 0.9989], ["H", "9b", -0.0424, 0.7323, 0.6072], ["H", "9b", 0.0412, 0.2308, 0.327], ["H", "9b", 0.0182, 0.4942, 0.7858], ["H", "9b", 0.0343, 0.2389, -0.0016], ["H", "9b", 0.0255, 0.5655, 0.5331], ["H", "9b", 0.0436, 0.4328, 0.3895], ["H", "9b", 0.0856, 0.7916, 0.5351], ["H", "9b", 0.1031, 0.009, 0.3481], ["H", "9b", 0.1145, 0.4299, 0.2331], ["H", "9b", 0.1602, 0.4295, 0.4174], ["H", "9b", 0.1533, 0.6748, 0.1112], ["H", "9b", 0.1929, 0.4551, 0.8889], ["Si", "9b", 0.0582, 0.9222, 0.677], ["C", "3a", 0, 0, 0.635], ["C", "9b", 0.0056, 0.2107, 0.68], ["C", "9b", 0.0194, 0.8034, 0.5552], ["C", "9b", 0.0632, 0.8246, 0.9393], ["C", "9b", 0.0907, 0.5265, 0.7206], ["C", "9b", 0.1516, -0.004, 0.2684], ["O", "9b", 0.0208, 0.8758, 0.8558], ["O", "9b", 0.0697, 0.1556, 0.152]], "relaxed_in": "r²SCAN+rVV10", "starting_structure": "a measured one from the Crystallography Open Database"}, "ground_state": {"method": "r²SCAN+rVV10", "program": "dft", "energy_above_hull_meV_per_atom": 253, "magnetic_order": "none"}, "notes_on_the_results": {"notes": ["Without the coupling, neither edge is a threefold level that lies clear of the other bands, so no split-off energy is given.", "Spins at the valence edge: the band's two branches lie within 1 meV of each other. Near the zone-boundary point k = (0, 1, 0.5) they have no splitting that is linear in k, or one with a coefficient under 0.05 eV Å.", "Spins at the conduction edge: the band's two branches lie within 1 meV of each other. Near Γ they have no splitting that is linear in k, or one with a coefficient under 0.05 eV Å.", "The remaining notes are on the crystal's structure and ground state.", "Its volume ends 9% smaller than in the measured structure from which it began. The calculation leaves out thermal and zero-point expansion."]}, "run_times": {"this_property": ["r²SCAN single point, 2 runs (65 atoms): 5 s (3×3×3 k-mesh) and 15 s (80 k-points) on 16 vCPUs (AMD EPYC).", "r²SCAN single point with band energies, 2 runs (65 atoms, 3×3×3 k-mesh): 18 s (bands at 48 k-points) and 22 s (bands at 44 k-points) on 16 vCPUs (AMD EPYC).", "r²SCAN+SOC single point with band energies (65 atoms, 3×3×3 k-mesh, with a search for the band edges over many further k-points): 77 s on 16 vCPUs (Intel Xeon).", "Together these used 37 vCPU-minutes."]}}